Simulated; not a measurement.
{"series": "A film of tetragonal (P4mm) PbTiO₃ (001), 11 cation planes thick, ending in TiO₂, at the polar bulk's lattice, between two like electrodes", "what_changes": "both electrodes", "about": "These values are gathered from the members' own records, and the series may have further members that aren't given here. A pair of members is compared in the methods that have both. The methods disagree on it if two put it in opposite orders, each by more than any stated margin, and it's otherwise too close to tell if one is within that margin. Signs are counted likewise. A percentage is null where the mean size is within the margin. Agreement between methods doesn't show that they're right.", "quantities": [{"quantity": "the electron barrier at the top electrode, with the polarisation pointing towards it, with HSE06's band edges, in eV", "methods_and_checks": ["Each is a shorted, periodic stack at 0 K, relaxed in r²SCAN+rVV10 in VASP from one domain, with interfaces that the learned potential PET-MAD proposed. The other methods are single points on that structure. The electrodes are strained onto the film, by amounts and in cells that can differ between members. An alloy is one ordered arrangement. A stack with an electrode of pure Fe, Co or Ni has collinear spin, and any other has no spin, even if it's magnetic. A barrier is the distance from the Fermi level to the film's band edge, extrapolated to its outermost cations along the straight line of the electrostatic potential at its middle's atoms, whose slope is the field. In a polar (001) fluorite that line is fitted with a tail from each face, which falls to 31% a plane, so its field is the one that the middle would have without the faces' distortions. The values with HSE06's edges are r²SCAN+rVV10's, moved by HSE06's shift of the edge in the film's bulk, so for one bulk their changes are r²SCAN+rVV10's own. These ideal interfaces miss our marks against measured ones, which are rough, oxidised and full of defects. Our 52 barriers with HSE06's edges are a mean of 0.6 eV (28%) off, counting three that we couldn't calculate as wholly wrong, and their changes between electrodes 0.47 eV (94%), with 71% of signs right. In GaN the Fermi level always came out too near the valence band, by up to 1.2 eV. In our own tests, HSE06 in the whole stack differed from its edges alone by a mean of 0.15 eV, and by up to 0.7 (25%). An electrode twice as thick moved two stacks' barriers by up to 0.07 eV (3%), and Quantum ESPRESSO matched VASP's PBEsol barriers to a mean of 0.01 eV (under 1%). Faces of nearly the same energy can have very different barriers, and the search can miss a lower one. Between HfO₂, Hf₀.₅Zr₀.₅O₂ and ZrO₂ on one electrode, beyond the usual shift between those films, 30% of the barriers differed by over 0.25 eV (14% of their mean), and the worst by 2.5 eV, which can reverse the change on switching. So such a difference may come from the face that was found, and not from the film or electrode."], "members": [{"member": "O-ended IrO₂(110)", "note": "Its cell has 75 Å², with an electrode strained by up to 3%. The film is reconstructed at both faces, which can move a barrier by several tenths of an eV. It has doubts on a distorted electrode and carriers that may spill into the film in r²SCAN+rVV10.", "HSE06's edges on r²SCAN+rVV10's line-up": 1.85}, {"member": "O-ended RuO₂(110)", "note": "Its cell has 75 Å², with an electrode strained by up to 3%. The film is reconstructed at the face that the polarisation points towards, which can move a barrier by several tenths of an eV. It has doubts on carriers that may spill into the film in r²SCAN+rVV10.", "HSE06's edges on r²SCAN+rVV10's line-up": 1.62}, {"member": "Ru(0001)", "note": "Its cell has 75 Å², with an electrode strained by up to 2%. It has doubts on carriers that may spill into the film in r²SCAN+rVV10 and a barrier that electrons in the film probably pin.", "HSE06's edges on r²SCAN+rVV10's line-up": 0.59}]}, {"quantity": "the electron barrier at the top electrode, with the polarisation pointing towards it, in eV", "methods_and_checks": ["Each is a shorted, periodic stack at 0 K, relaxed in r²SCAN+rVV10 in VASP from one domain, with interfaces that the learned potential PET-MAD proposed. The other methods are single points on that structure. The electrodes are strained onto the film, by amounts and in cells that can differ between members. An alloy is one ordered arrangement. A stack with an electrode of pure Fe, Co or Ni has collinear spin, and any other has no spin, even if it's magnetic. A barrier is the distance from the Fermi level to the film's band edge, extrapolated to its outermost cations along the straight line of the electrostatic potential at its middle's atoms, whose slope is the field. In a polar (001) fluorite that line is fitted with a tail from each face, which falls to 31% a plane, so its field is the one that the middle would have without the faces' distortions. These ideal interfaces miss our marks against measured ones, which are rough, oxidised and full of defects. Our 52 barriers with HSE06's edges are a mean of 0.6 eV (28%) off, counting three that we couldn't calculate as wholly wrong, and their changes between electrodes 0.47 eV (94%), with 71% of signs right. In GaN the Fermi level always came out too near the valence band, by up to 1.2 eV. In our own tests, HSE06 in the whole stack differed from its edges alone by a mean of 0.15 eV, and by up to 0.7 (25%). An electrode twice as thick moved two stacks' barriers by up to 0.07 eV (3%), and Quantum ESPRESSO matched VASP's PBEsol barriers to a mean of 0.01 eV (under 1%). Faces of nearly the same energy can have very different barriers, and the search can miss a lower one. Between HfO₂, Hf₀.₅Zr₀.₅O₂ and ZrO₂ on one electrode, beyond the usual shift between those films, 30% of the barriers differed by over 0.25 eV (14% of their mean), and the worst by 2.5 eV, which can reverse the change on switching. So such a difference may come from the face that was found, and not from the film or electrode."], "members": [{"member": "O-ended IrO₂(110)", "note": "Its cell has 75 Å², with an electrode strained by up to 3%. The film is reconstructed at both faces, which can move a barrier by several tenths of an eV. It has doubts on a distorted electrode and carriers that may spill into the film in r²SCAN+rVV10.", "r²SCAN+rVV10": 1.33, "PBEsol": 0.98, "LDA": 0.93, "RPBE": 1.03, "TASK": 1.57}, {"member": "O-ended RuO₂(110)", "note": "Its cell has 75 Å², with an electrode strained by up to 3%. The film is reconstructed at the face that the polarisation points towards, which can move a barrier by several tenths of an eV. It has doubts on carriers that may spill into the film in r²SCAN+rVV10.", "r²SCAN+rVV10": 1.1, "PBEsol": 0.81, "LDA": 0.77, "RPBE": 0.87, "TASK": 1.29}, {"member": "Ru(0001)", "note": "Its cell has 75 Å², with an electrode strained by up to 2%. It has doubts on carriers that may spill into the film in r²SCAN+rVV10 and a barrier that electrons in the film probably pin.", "r²SCAN+rVV10": 0.07, "PBEsol": 0.02, "LDA": 0.01, "RPBE": 0.03, "TASK": 0.11}], "agreement": {"margin": 0.05, "all methods": {"on_each_member's_sign": {"agree": 2, "disagree": 0, "too_close_to_tell": 1}, "on_each_pair's_order": {"agree": 3, "disagree": 0}}, "PBEsol against r²SCAN+rVV10": {"on_each_member's_sign": {"agree": 2, "disagree": 0, "too_close_to_tell": 1}, "on_each_pair's_order": {"agree": 3, "disagree": 0}, "mean_difference": -0.23, "mean_absolute_difference_as_percent_of_the_mean_size": 27.6, "mean_absolute_difference_in_changes_between_members_as_percent_of_their_mean_size": 23.8}, "LDA against r²SCAN+rVV10": {"on_each_member's_sign": {"agree": 2, "disagree": 0, "too_close_to_tell": 1}, "on_each_pair's_order": {"agree": 3, "disagree": 0}, "mean_difference": -0.263, "mean_absolute_difference_as_percent_of_the_mean_size": 31.6, "mean_absolute_difference_in_changes_between_members_as_percent_of_their_mean_size": 27.0}, "RPBE against r²SCAN+rVV10": {"on_each_member's_sign": {"agree": 2, "disagree": 0, "too_close_to_tell": 1}, "on_each_pair's_order": {"agree": 3, "disagree": 0}, "mean_difference": -0.19, "mean_absolute_difference_as_percent_of_the_mean_size": 22.8, "mean_absolute_difference_in_changes_between_members_as_percent_of_their_mean_size": 20.6}, "TASK against r²SCAN+rVV10": {"on_each_member's_sign": {"agree": 3, "disagree": 0}, "on_each_pair's_order": {"agree": 3, "disagree": 0}, "mean_difference": 0.157, "mean_absolute_difference_as_percent_of_the_mean_size": 18.8, "mean_absolute_difference_in_changes_between_members_as_percent_of_their_mean_size": 15.9}}}, {"quantity": "the electron barrier at the top electrode, with the polarisation pointing away from it, with HSE06's band edges, in eV", "methods_and_checks": ["Each is a shorted, periodic stack at 0 K, relaxed in r²SCAN+rVV10 in VASP from one domain, with interfaces that the learned potential PET-MAD proposed. The other methods are single points on that structure. The electrodes are strained onto the film, by amounts and in cells that can differ between members. An alloy is one ordered arrangement. A stack with an electrode of pure Fe, Co or Ni has collinear spin, and any other has no spin, even if it's magnetic. A barrier is the distance from the Fermi level to the film's band edge, extrapolated to its outermost cations along the straight line of the electrostatic potential at its middle's atoms, whose slope is the field. In a polar (001) fluorite that line is fitted with a tail from each face, which falls to 31% a plane, so its field is the one that the middle would have without the faces' distortions. The values with HSE06's edges are r²SCAN+rVV10's, moved by HSE06's shift of the edge in the film's bulk, so for one bulk their changes are r²SCAN+rVV10's own. These ideal interfaces miss our marks against measured ones, which are rough, oxidised and full of defects. Our 52 barriers with HSE06's edges are a mean of 0.6 eV (28%) off, counting three that we couldn't calculate as wholly wrong, and their changes between electrodes 0.47 eV (94%), with 71% of signs right. In GaN the Fermi level always came out too near the valence band, by up to 1.2 eV. In our own tests, HSE06 in the whole stack differed from its edges alone by a mean of 0.15 eV, and by up to 0.7 (25%). An electrode twice as thick moved two stacks' barriers by up to 0.07 eV (3%), and Quantum ESPRESSO matched VASP's PBEsol barriers to a mean of 0.01 eV (under 1%). Faces of nearly the same energy can have very different barriers, and the search can miss a lower one. Between HfO₂, Hf₀.₅Zr₀.₅O₂ and ZrO₂ on one electrode, beyond the usual shift between those films, 30% of the barriers differed by over 0.25 eV (14% of their mean), and the worst by 2.5 eV, which can reverse the change on switching. So such a difference may come from the face that was found, and not from the film or electrode."], "members": [{"member": "O-ended IrO₂(110)", "note": "Its cell has 75 Å², with an electrode strained by up to 3%. The film is reconstructed at both faces, which can move a barrier by several tenths of an eV. It has doubts on a distorted electrode and carriers that may spill into the film in r²SCAN+rVV10.", "HSE06's edges on r²SCAN+rVV10's line-up": 2.31}, {"member": "O-ended RuO₂(110)", "note": "Its cell has 75 Å², with an electrode strained by up to 3%. The film is reconstructed at the face that the polarisation points towards, which can move a barrier by several tenths of an eV. It has doubts on carriers that may spill into the film in r²SCAN+rVV10.", "HSE06's edges on r²SCAN+rVV10's line-up": 2.25}, {"member": "Ru(0001)", "note": "Its cell has 75 Å², with an electrode strained by up to 2%. It has doubts on carriers that may spill into the film in r²SCAN+rVV10 and a barrier that electrons in the film probably pin.", "HSE06's edges on r²SCAN+rVV10's line-up": 0.77}]}, {"quantity": "the electron barrier at the top electrode, with the polarisation pointing away from it, in eV", "methods_and_checks": ["Each is a shorted, periodic stack at 0 K, relaxed in r²SCAN+rVV10 in VASP from one domain, with interfaces that the learned potential PET-MAD proposed. The other methods are single points on that structure. The electrodes are strained onto the film, by amounts and in cells that can differ between members. An alloy is one ordered arrangement. A stack with an electrode of pure Fe, Co or Ni has collinear spin, and any other has no spin, even if it's magnetic. A barrier is the distance from the Fermi level to the film's band edge, extrapolated to its outermost cations along the straight line of the electrostatic potential at its middle's atoms, whose slope is the field. In a polar (001) fluorite that line is fitted with a tail from each face, which falls to 31% a plane, so its field is the one that the middle would have without the faces' distortions. These ideal interfaces miss our marks against measured ones, which are rough, oxidised and full of defects. Our 52 barriers with HSE06's edges are a mean of 0.6 eV (28%) off, counting three that we couldn't calculate as wholly wrong, and their changes between electrodes 0.47 eV (94%), with 71% of signs right. In GaN the Fermi level always came out too near the valence band, by up to 1.2 eV. In our own tests, HSE06 in the whole stack differed from its edges alone by a mean of 0.15 eV, and by up to 0.7 (25%). An electrode twice as thick moved two stacks' barriers by up to 0.07 eV (3%), and Quantum ESPRESSO matched VASP's PBEsol barriers to a mean of 0.01 eV (under 1%). Faces of nearly the same energy can have very different barriers, and the search can miss a lower one. Between HfO₂, Hf₀.₅Zr₀.₅O₂ and ZrO₂ on one electrode, beyond the usual shift between those films, 30% of the barriers differed by over 0.25 eV (14% of their mean), and the worst by 2.5 eV, which can reverse the change on switching. So such a difference may come from the face that was found, and not from the film or electrode."], "members": [{"member": "O-ended IrO₂(110)", "note": "Its cell has 75 Å², with an electrode strained by up to 3%. The film is reconstructed at both faces, which can move a barrier by several tenths of an eV. It has doubts on a distorted electrode and carriers that may spill into the film in r²SCAN+rVV10.", "r²SCAN+rVV10": 1.79, "PBEsol": 1.42, "LDA": 1.37, "RPBE": 1.5, "TASK": 2.14}, {"member": "O-ended RuO₂(110)", "note": "Its cell has 75 Å², with an electrode strained by up to 3%. The film is reconstructed at the face that the polarisation points towards, which can move a barrier by several tenths of an eV. It has doubts on carriers that may spill into the film in r²SCAN+rVV10.", "r²SCAN+rVV10": 1.73, "PBEsol": 1.39, "LDA": 1.34, "RPBE": 1.48, "TASK": 2.03}, {"member": "Ru(0001)", "note": "Its cell has 75 Å², with an electrode strained by up to 2%. It has doubts on carriers that may spill into the film in r²SCAN+rVV10 and a barrier that electrons in the film probably pin.", "r²SCAN+rVV10": 0.25, "PBEsol": 0.15, "LDA": 0.13, "RPBE": 0.18, "TASK": 0.36}], "agreement": {"margin": 0.05, "all methods": {"on_each_member's_sign": {"agree": 3, "disagree": 0}, "on_each_pair's_order": {"agree": 2, "disagree": 0, "too_close_to_tell": 1}}, "PBEsol against r²SCAN+rVV10": {"on_each_member's_sign": {"agree": 3, "disagree": 0}, "on_each_pair's_order": {"agree": 2, "disagree": 0, "too_close_to_tell": 1}, "mean_difference": -0.27, "mean_absolute_difference_as_percent_of_the_mean_size": 21.5, "mean_absolute_difference_in_changes_between_members_as_percent_of_their_mean_size": 17.5}, "LDA against r²SCAN+rVV10": {"on_each_member's_sign": {"agree": 3, "disagree": 0}, "on_each_pair's_order": {"agree": 2, "disagree": 0, "too_close_to_tell": 1}, "mean_difference": -0.31, "mean_absolute_difference_as_percent_of_the_mean_size": 24.7, "mean_absolute_difference_in_changes_between_members_as_percent_of_their_mean_size": 19.5}, "RPBE against r²SCAN+rVV10": {"on_each_member's_sign": {"agree": 3, "disagree": 0}, "on_each_pair's_order": {"agree": 2, "disagree": 0, "too_close_to_tell": 1}, "mean_difference": -0.203, "mean_absolute_difference_as_percent_of_the_mean_size": 16.2, "mean_absolute_difference_in_changes_between_members_as_percent_of_their_mean_size": 14.3}, "TASK against r²SCAN+rVV10": {"on_each_member's_sign": {"agree": 3, "disagree": 0}, "on_each_pair's_order": {"agree": 3, "disagree": 0}, "mean_difference": 0.253, "mean_absolute_difference_as_percent_of_the_mean_size": 20.2, "mean_absolute_difference_in_changes_between_members_as_percent_of_their_mean_size": 15.6}}}, {"quantity": "the upward polarisation in the film's middle, as a share of the bulk's at the same strain, after relaxing from the upward state", "methods_and_checks": ["Each is a shorted, periodic stack at 0 K, relaxed in r²SCAN+rVV10 in VASP from one domain, with interfaces that the learned potential PET-MAD proposed. The other methods are single points on that structure. The electrodes are strained onto the film, by amounts and in cells that can differ between members. An alloy is one ordered arrangement. A stack with an electrode of pure Fe, Co or Ni has collinear spin, and any other has no spin, even if it's magnetic. The barriers' changes on switching also miss our mark. Eight are a mean of 0.7 eV (130%) from measured ones, which is worse than guessing no change. SrRuO₃'s screening length on BaTiO₃ is 2.1 and 3.4 times two measured ones. An electrode twice as thick moved two stacks' changes by 0.05 eV (14 and 10%). Faces of nearly the same energy can have very different barriers, and the search can miss a lower one. Between HfO₂, Hf₀.₅Zr₀.₅O₂ and ZrO₂ on one electrode, beyond the usual shift between those films, 30% of the barriers differed by over 0.25 eV (14% of their mean), and the worst by 2.5 eV, which can reverse the change on switching. So such a difference may come from the face that was found, and not from the film or electrode."], "members": [{"member": "O-ended IrO₂(110)", "note": "Its cell has 75 Å², with an electrode strained by up to 3%. The film is reconstructed at both faces, which can move a barrier by several tenths of an eV. It has doubts on a distorted electrode and carriers that may spill into the film in r²SCAN+rVV10.", "r²SCAN+rVV10": 0.87}, {"member": "O-ended RuO₂(110)", "note": "Its cell has 75 Å², with an electrode strained by up to 3%. The film is reconstructed at the face that the polarisation points towards, which can move a barrier by several tenths of an eV. It has doubts on carriers that may spill into the film in r²SCAN+rVV10.", "r²SCAN+rVV10": 0.8}, {"member": "Ru(0001)", "note": "Its cell has 75 Å², with an electrode strained by up to 2%. It has doubts on carriers that may spill into the film in r²SCAN+rVV10 and a barrier that electrons in the film probably pin.", "r²SCAN+rVV10": 0.97}]}, {"quantity": "the top electrode's electron barrier with the polarisation pointing away from it, less that with it pointing towards it, in eV", "methods_and_checks": ["Each is a shorted, periodic stack at 0 K, relaxed in r²SCAN+rVV10 in VASP from one domain, with interfaces that the learned potential PET-MAD proposed. The other methods are single points on that structure. The electrodes are strained onto the film, by amounts and in cells that can differ between members. An alloy is one ordered arrangement. A stack with an electrode of pure Fe, Co or Ni has collinear spin, and any other has no spin, even if it's magnetic. A barrier is the distance from the Fermi level to the film's band edge, extrapolated to its outermost cations along the straight line of the electrostatic potential at its middle's atoms, whose slope is the field. In a polar (001) fluorite that line is fitted with a tail from each face, which falls to 31% a plane, so its field is the one that the middle would have without the faces' distortions. A cubic electrode on a perovskite starts from one registry in both polarities, and otherwise each polarity has its own lowest interfaces. A change in their bonding can outweigh the imperfect screening, and reverse the sign. The barriers' changes on switching also miss our mark. Eight are a mean of 0.7 eV (130%) from measured ones, which is worse than guessing no change. SrRuO₃'s screening length on BaTiO₃ is 2.1 and 3.4 times two measured ones. An electrode twice as thick moved two stacks' changes by 0.05 eV (14 and 10%). Faces of nearly the same energy can have very different barriers, and the search can miss a lower one. Between HfO₂, Hf₀.₅Zr₀.₅O₂ and ZrO₂ on one electrode, beyond the usual shift between those films, 30% of the barriers differed by over 0.25 eV (14% of their mean), and the worst by 2.5 eV, which can reverse the change on switching. So such a difference may come from the face that was found, and not from the film or electrode."], "members": [{"member": "O-ended IrO₂(110)", "note": "Its cell has 75 Å², with an electrode strained by up to 3%. The film is reconstructed at both faces, which can move a barrier by several tenths of an eV. It has doubts on a distorted electrode and carriers that may spill into the film in r²SCAN+rVV10.", "r²SCAN+rVV10": 0.46, "PBEsol": 0.44, "LDA": 0.44, "RPBE": 0.48, "TASK": 0.58}, {"member": "O-ended RuO₂(110)", "note": "Its cell has 75 Å², with an electrode strained by up to 3%. The film is reconstructed at the face that the polarisation points towards, which can move a barrier by several tenths of an eV. It has doubts on carriers that may spill into the film in r²SCAN+rVV10.", "r²SCAN+rVV10": 0.63, "PBEsol": 0.58, "LDA": 0.58, "RPBE": 0.6, "TASK": 0.74}, {"member": "Ru(0001)", "note": "Its cell has 75 Å², with an electrode strained by up to 2%. It has doubts on carriers that may spill into the film in r²SCAN+rVV10 and a barrier that electrons in the film probably pin.", "r²SCAN+rVV10": 0.18, "PBEsol": 0.13, "LDA": 0.12, "RPBE": 0.15, "TASK": 0.25}], "agreement": {"margin": 0.05, "all methods": {"on_each_member's_sign": {"agree": 3, "disagree": 0}, "on_each_pair's_order": {"agree": 3, "disagree": 0}}, "PBEsol against r²SCAN+rVV10": {"on_each_member's_sign": {"agree": 3, "disagree": 0}, "on_each_pair's_order": {"agree": 3, "disagree": 0}, "mean_difference": -0.04, "mean_absolute_difference_as_percent_of_the_mean_size": 9.4, "mean_absolute_difference_in_changes_between_members_as_percent_of_their_mean_size": 6.7}, "LDA against r²SCAN+rVV10": {"on_each_member's_sign": {"agree": 3, "disagree": 0}, "on_each_pair's_order": {"agree": 3, "disagree": 0}, "mean_difference": -0.0433, "mean_absolute_difference_as_percent_of_the_mean_size": 10.2, "mean_absolute_difference_in_changes_between_members_as_percent_of_their_mean_size": 8.9}, "RPBE against r²SCAN+rVV10": {"on_each_member's_sign": {"agree": 3, "disagree": 0}, "on_each_pair's_order": {"agree": 3, "disagree": 0}, "mean_difference": -0.0133, "mean_absolute_difference_as_percent_of_the_mean_size": 6.3, "mean_absolute_difference_in_changes_between_members_as_percent_of_their_mean_size": 11.1}, "TASK against r²SCAN+rVV10": {"on_each_member's_sign": {"agree": 3, "disagree": 0}, "on_each_pair's_order": {"agree": 3, "disagree": 0}, "mean_difference": 0.1, "mean_absolute_difference_as_percent_of_the_mean_size": 23.6, "mean_absolute_difference_in_changes_between_members_as_percent_of_their_mean_size": 11.1}}}, {"quantity": "the top electrode's effective screening length, in Å", "methods_and_checks": ["Each is a shorted, periodic stack at 0 K, relaxed in r²SCAN+rVV10 in VASP from one domain, with interfaces that the learned potential PET-MAD proposed. The other methods are single points on that structure. The electrodes are strained onto the film, by amounts and in cells that can differ between members. An alloy is one ordered arrangement. A stack with an electrode of pure Fe, Co or Ni has collinear spin, and any other has no spin, even if it's magnetic. A barrier is the distance from the Fermi level to the film's band edge, extrapolated to its outermost cations along the straight line of the electrostatic potential at its middle's atoms, whose slope is the field. In a polar (001) fluorite that line is fitted with a tail from each face, which falls to 31% a plane, so its field is the one that the middle would have without the faces' distortions. The effective screening length is ε₀ times the barrier's change on switching, over the displacement field's. A cubic electrode on a perovskite starts from one registry in both polarities, and otherwise each polarity has its own lowest interfaces. A change in their bonding can outweigh the imperfect screening, and reverse the sign. The barriers' changes on switching also miss our mark. Eight are a mean of 0.7 eV (130%) from measured ones, which is worse than guessing no change. SrRuO₃'s screening length on BaTiO₃ is 2.1 and 3.4 times two measured ones. An electrode twice as thick moved two stacks' changes by 0.05 eV (14 and 10%). Faces of nearly the same energy can have very different barriers, and the search can miss a lower one. Between HfO₂, Hf₀.₅Zr₀.₅O₂ and ZrO₂ on one electrode, beyond the usual shift between those films, 30% of the barriers differed by over 0.25 eV (14% of their mean), and the worst by 2.5 eV, which can reverse the change on switching. So such a difference may come from the face that was found, and not from the film or electrode."], "members": [{"member": "O-ended IrO₂(110)", "note": "Its cell has 75 Å², with an electrode strained by up to 3%. The film is reconstructed at both faces, which can move a barrier by several tenths of an eV. It has doubts on a distorted electrode and carriers that may spill into the film in r²SCAN+rVV10.", "r²SCAN+rVV10": 0.026}, {"member": "O-ended RuO₂(110)", "note": "Its cell has 75 Å², with an electrode strained by up to 3%. The film is reconstructed at the face that the polarisation points towards, which can move a barrier by several tenths of an eV. It has doubts on carriers that may spill into the film in r²SCAN+rVV10.", "r²SCAN+rVV10": 0.039}, {"member": "Ru(0001)", "note": "Its cell has 75 Å², with an electrode strained by up to 2%. It has doubts on carriers that may spill into the film in r²SCAN+rVV10 and a barrier that electrons in the film probably pin.", "r²SCAN+rVV10": 0.009}]}, {"quantity": "the field along the polarisation, in MV/cm", "methods_and_checks": ["Each is a shorted, periodic stack at 0 K, relaxed in r²SCAN+rVV10 in VASP from one domain, with interfaces that the learned potential PET-MAD proposed. The other methods are single points on that structure. The electrodes are strained onto the film, by amounts and in cells that can differ between members. An alloy is one ordered arrangement. A stack with an electrode of pure Fe, Co or Ni has collinear spin, and any other has no spin, even if it's magnetic. A barrier is the distance from the Fermi level to the film's band edge, extrapolated to its outermost cations along the straight line of the electrostatic potential at its middle's atoms, whose slope is the field. In a polar (001) fluorite that line is fitted with a tail from each face, which falls to 31% a plane, so its field is the one that the middle would have without the faces' distortions. A cubic electrode on a perovskite starts from one registry in both polarities, and otherwise each polarity has its own lowest interfaces. A change in their bonding can outweigh the imperfect screening, and reverse the sign. The barriers' changes on switching also miss our mark. Eight are a mean of 0.7 eV (130%) from measured ones, which is worse than guessing no change. SrRuO₃'s screening length on BaTiO₃ is 2.1 and 3.4 times two measured ones. An electrode twice as thick moved two stacks' changes by 0.05 eV (14 and 10%). Faces of nearly the same energy can have very different barriers, and the search can miss a lower one. Between HfO₂, Hf₀.₅Zr₀.₅O₂ and ZrO₂ on one electrode, beyond the usual shift between those films, 30% of the barriers differed by over 0.25 eV (14% of their mean), and the worst by 2.5 eV, which can reverse the change on switching. So such a difference may come from the face that was found, and not from the film or electrode."], "members": [{"member": "O-ended IrO₂(110)", "note": "Its cell has 75 Å², with an electrode strained by up to 3%. The film is reconstructed at both faces, which can move a barrier by several tenths of an eV. It has doubts on a distorted electrode and carriers that may spill into the film in r²SCAN+rVV10.", "r²SCAN+rVV10": -2.13, "PBEsol": -2.03, "LDA": -2.01, "RPBE": -2.18, "TASK": -2.64}, {"member": "O-ended RuO₂(110)", "note": "Its cell has 75 Å², with an electrode strained by up to 3%. The film is reconstructed at the face that the polarisation points towards, which can move a barrier by several tenths of an eV. It has doubts on carriers that may spill into the film in r²SCAN+rVV10.", "r²SCAN+rVV10": -2.96, "PBEsol": -2.72, "LDA": -2.7, "RPBE": -2.83, "TASK": -3.48}, {"member": "Ru(0001)", "note": "Its cell has 75 Å², with an electrode strained by up to 2%. It has doubts on carriers that may spill into the film in r²SCAN+rVV10 and a barrier that electrons in the film probably pin.", "r²SCAN+rVV10": -0.89, "PBEsol": -0.62, "LDA": -0.56, "RPBE": -0.73, "TASK": -1.19}], "agreement": {"margin": 0.3, "all methods": {"on_each_member's_sign": {"agree": 3, "disagree": 0}, "on_each_pair's_order": {"agree": 3, "disagree": 0}}, "PBEsol against r²SCAN+rVV10": {"on_each_member's_sign": {"agree": 3, "disagree": 0}, "on_each_pair's_order": {"agree": 3, "disagree": 0}, "mean_difference": 0.203, "mean_absolute_difference_as_percent_of_the_mean_size": 10.2, "mean_absolute_difference_in_changes_between_members_as_percent_of_their_mean_size": 8.2}, "LDA against r²SCAN+rVV10": {"on_each_member's_sign": {"agree": 3, "disagree": 0}, "on_each_pair's_order": {"agree": 3, "disagree": 0}, "mean_difference": 0.237, "mean_absolute_difference_as_percent_of_the_mean_size": 11.9, "mean_absolute_difference_in_changes_between_members_as_percent_of_their_mean_size": 10.1}, "RPBE against r²SCAN+rVV10": {"on_each_member's_sign": {"agree": 3, "disagree": 0}, "on_each_pair's_order": {"agree": 3, "disagree": 0}, "mean_difference": 0.08, "mean_absolute_difference_as_percent_of_the_mean_size": 5.7, "mean_absolute_difference_in_changes_between_members_as_percent_of_their_mean_size": 10.1}, "TASK against r²SCAN+rVV10": {"on_each_member's_sign": {"agree": 3, "disagree": 0}, "on_each_pair's_order": {"agree": 3, "disagree": 0}, "mean_difference": -0.443, "mean_absolute_difference_as_percent_of_the_mean_size": 22.2, "mean_absolute_difference_in_changes_between_members_as_percent_of_their_mean_size": 10.6}}}]}